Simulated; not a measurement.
{"formula": "Na2Ti3O7", "space_group": "P2_1/m", "property": "relaxed structure and ground state", "method": {"name": "r²SCAN", "program": "VASP 6.6.1", "in_general": "The crystal is relaxed with density functional theory in VASP, a plane-wave PAW code, using r²SCAN, a meta-GGA functional, with spin. DFT starts from a learned potential's guess (PET-MAD or PET-OMat) where that lies near the starting structure, and from the starting structure too where the guess goes far. A few collinear magnetic orders are tried wherever a moment survives, and the relaxation keeps the starting symmetry unless such an order lowers it. All this is at 0 K, for perfectly ordered crystals, without zero-point energy, spin–orbit coupling, a Hubbard U or long-range dispersion forces. VASP gives the energies, forces and stresses, and our own optimiser moves the atoms and the cell, with the stress corrected for the finite cutoff."}, "structure": {"cell": {"a": 8.539, "b": 3.784, "c": 9.133, "beta": 101.72}, "sites": [["Na", "2e", -0.0011, 0.25, 0.1586], ["Na", "2e", 0.1812, 0.25, 0.5841], ["Ti", "2e", 0.5314, 0.25, 0.28], ["Ti", "2e", 0.6475, 0.25, 0.985], ["Ti", "2e", 0.7496, 0.25, 0.6763], ["O", "2e", 0.3032, 0.25, 0.3172], ["O", "2e", 0.4151, 0.25, 0.0438], ["O", "2e", 0.5153, 0.25, 0.7534], ["O", "2e", 0.6498, 0.25, 0.4625], ["O", "2e", 0.7192, 0.25, 0.1875], ["O", "2e", 0.8259, 0.25, 0.9087], ["O", "2e", 0.9446, 0.25, 0.6529]], "relaxed_in": "r²SCAN", "starting_structure": "a measured one from the Crystallography Open Database", "before_relaxation": {"space_group": "P2_1/m", "cell": {"a": 8.571, "b": 3.804, "c": 9.135, "beta": 101.57}, "sites": [["Na", "2e", 0.008, 0.25, 0.154], ["Na", "2e", 0.182, 0.25, 0.595], ["Ti", "2e", 0.5278, 0.25, 0.2806], ["Ti", "2e", 0.642, 0.25, 0.9811], ["Ti", "2e", 0.7467, 0.25, 0.673], ["O", "2e", 0.291, 0.25, 0.313], ["O", "2e", 0.405, 0.25, 0.031], ["O", "2e", 0.497, 0.25, 0.745], ["O", "2e", 0.64, 0.25, 0.473], ["O", "2e", 0.721, 0.25, 0.195], ["O", "2e", 0.814, 0.25, 0.885], ["O", "2e", 0.938, 0.25, 0.645]]}}, "values": {"volume_Å3_per_atom": 12.04, "density_g_per_cm3": 3.47, "formation_energy_eV_per_atom": -3.038, "cohesive_energy_eV_per_atom": 6.02, "band_gap_eV": 3.57, "least_direct_gap_eV": 3.58, "magnetic_order": "none"}, "measured": ["Measured at an unlisted temperature: a = 8.571 Å, b = 3.804 Å, c = 9.135 Å and β = 101.57° (Andersson and Wadsley, Acta Crystallographica 14, 1245, 1961; COD 2310331). The relaxed volume is 1.0% smaller. In the measured cell, the relaxed fractional coordinates put every atom within 0.22 Å of its measured place."], "notes_on_the_results": {"notes": ["Relaxed Na₂Ti₃O₇: space group P2_1/m, 24 atoms in the primitive cell, 12.04 Å³ per atom, 3.47 g/cm³", "Neighbours: Na1 has 7 O at 2.45 to 2.71 Å. Na2 has 9 O (3 at 2.23 to 2.47 and 6 at 2.82 to 2.96 Å). Ti1 and Ti2 have 6 O at 1.76 to 2.19 Å [TiO₆ octahedron, uneven bonds, angles 78 to 105°]. Ti3 has 6 O (1 at 1.72 and 5 at 1.95 to 2.25 Å) [TiO₆ octahedron, uneven bonds, angles 76 to 104°]. O1 has 3 Ti (2 at 1.95 and 1 at 2.04 Å) and 2 Na at 2.71 and 2.84 Å. O2 has 4 Ti (2 at 1.97, 1 at 2.16 and 1 at 2.18 Å). O3 has 4 Ti (2 at 1.94, 1 at 2.19 and 1 at 2.25 Å, the nearest two 153° apart). O4 has 2 Ti at 1.76 and 1.97 Å (171° apart) and 2 Na at 2.47 Å. O5 has 2 Ti at 1.83 and 1.96 Å (108° apart) and 3 Na (1 at 2.46 and 2 at 2.82 Å). O6 has 2 Ti at 1.80 and 2.09 Å (106° apart) and 3 Na (1 at 2.45 and 2 at 2.56 Å). O7 has 1 Ti at 1.72 Å and 5 Na (1 at 2.23, 2 at 2.54 and 2 at 2.91 Å). The shortest Na–Ti distance is 3.02 Å, Ti–Ti 3.05 Å and Na–Na 3.46 Å.", "DFT ends in this structure both from the starting structure and from a learned potential's guess.", "Formation energy: −3.038 eV per atom, from bcc Na (space group Im-3m), ω-Ti (space group P6/mmm, lower in r²SCAN than its usual form) and O₂ molecules.", "Cohesive energy: 6.02 eV per atom, from free atoms. The elements' own are Na 1.08, Ti 4.67, O 2.81.", "Magnetism: no moments survive from a start with parallel spins.", "Band gap (r²SCAN): 3.57 eV, indirect, from Γ to the zone-boundary point k = (0, 0, 0.5). The least direct gap is 3.58 eV, at Γ. Here k is in the reciprocal axes of the conventional cell."]}, "run_times": {"this_calculation": ["The learned potential PET-MAD, first guess at the structure, which DFT may not use (24 atoms): 17 s on 4 vCPUs (Intel Xeon).", "VASP, r²SCAN single point, 2 runs (24 atoms, 16 k-points, spin-polarised, light settings): 9.6 to 10 min each on 4 vCPUs (AMD EPYC).", "VASP, r²SCAN single point (24 atoms, 72 k-points): 3.5 min on 16 vCPUs (Intel Xeon).", "The learned potential PET-OMat, finite-difference Hessian to precondition DFT's relaxation, 2 runs (24 atoms): 14 s each on 4 vCPUs (AMD EPYC).", "VASP, r²SCAN relaxation, 2 runs (24 atoms): 4.0 min (16 k-points, 2 steps) and 14 min (12 k-points, 10 steps) on 16 vCPUs.", "VASP, r²SCAN single point with band energies (24 atoms, 36 k-points, bands at 129 k-points): 20 min on 16 vCPUs (AMD EPYC).", "Together these used 12 vCPU-hours."]}}